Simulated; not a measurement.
{"material": "amorphous Si₆₀Mg₄₀ oxynitride with 51% N", "nominal_atomic_percent": {"Mg": 17.58, "N": 28.58, "O": 27.46, "Si": 26.37}, "how_its_cells_were_made": "The learned potential PET-MAD-S 1.6 cooled 6 melts of about 99 atoms (starting temperature 3700 to 4200 K) at 81 to 91 K/ps, with its pressure corrected to DFT's, to 45% of their starting temperature, and then to 300 K in a few ps. VASP, in r²SCAN+rVV10 without spin, then relaxed each glass's atoms and volume at 0 K. Springs kept the hot anions from pairing. So fast a quench leaves more disorder than a real glass has, and the composition may really crystallise or unmix.", "cell": "Number 4 of 6. One cell's values scatter about the glass's.", "atoms_in_the_cell": {"Mg": 19, "N": 30, "O": 28, "Si": 27}, "structure": {"method": "A learned potential's quench, last relaxed in r²SCAN+rVV10 by our DFT code.", "cubic_cell_side_angstrom": 10.586, "positions_angstrom": {"Mg": [[10.07, 3.42, 9.06], [7.54, 1.23, 8.2], [4.28, 9.56, 5.65], [0.76, 4.8, 6.7], [5.08, 4.88, 1.99], [6.95, 1.2, 3.82], [2.73, 7.64, 2.54], [7.6, 3.44, 1.37], [5.84, 1.5, 0.8], [0.43, 2.45, 3.61], [1.12, 8.05, 10.18], [9.04, 5.49, 4.43], [6.68, 4.31, 7.25], [6.55, 5.46, 10.19], [3.93, 2.02, 4.49], [8.63, 9.27, 0.19], [1.63, 10.31, 3.2], [5.0, 6.85, 6.37], [3.08, 9.9, 8.15]], "N": [[1.42, 3.89, 8.38], [0.05, 2.89, 5.68], [1.5, 8.27, 6.46], [3.87, 2.46, 8.9], [7.99, 4.11, 5.55], [5.46, 5.03, 5.6], [10.47, 0.04, 6.3], [5.61, 3.59, 0.47], [10.21, 0.59, 2.92], [9.62, 5.49, 8.16], [9.34, 5.82, 2.22], [3.26, 9.22, 3.75], [1.92, 6.68, 8.93], [9.55, 7.38, 10.4], [4.4, 0.36, 1.72], [5.97, 8.9, 2.94], [9.74, 0.47, 0.08], [7.87, 10.1, 7.2], [9.1, 8.64, 2.06], [1.03, 4.22, 2.78], [7.61, 1.42, 1.86], [6.06, 8.46, 5.69], [6.99, 4.66, 3.0], [0.32, 4.91, 10.56], [8.31, 9.64, 4.48], [1.83, 9.99, 0.81], [2.94, 5.72, 6.52], [6.39, 6.6, 1.31], [10.19, 6.47, 5.7], [1.12, 9.76, 8.85]], "O": [[4.33, 0.41, 7.09], [3.88, 2.92, 6.31], [6.09, 8.67, 8.44], [8.32, 4.74, 10.34], [9.8, 8.29, 7.71], [7.71, 7.14, 7.14], [1.9, 1.3, 4.64], [3.45, 5.77, 2.49], [5.76, 2.77, 4.18], [4.16, 9.9, 9.78], [1.88, 1.44, 7.34], [9.67, 3.0, 1.59], [7.64, 7.03, 3.87], [1.73, 6.57, 4.12], [6.39, 0.64, 9.61], [6.18, 2.4, 7.41], [3.19, 4.64, 10.3], [8.33, 1.48, 5.39], [5.42, 4.86, 8.72], [5.14, 0.39, 4.37], [1.37, 1.73, 9.89], [0.32, 8.8, 4.07], [1.03, 7.35, 1.53], [8.88, 2.59, 7.75], [3.81, 8.15, 7.36], [3.06, 4.09, 4.4], [6.52, 9.07, 0.29], [4.12, 8.3, 1.1]], "Si": [[0.8, 0.2, 10.23], [5.77, 8.15, 1.45], [9.34, 6.81, 7.18], [9.99, 7.34, 1.5], [5.79, 9.76, 9.58], [3.85, 4.53, 5.81], [2.52, 7.11, 7.41], [8.97, 2.85, 6.11], [7.02, 8.68, 7.09], [0.93, 1.43, 6.0], [10.47, 4.49, 1.6], [9.6, 9.6, 3.32], [7.58, 6.13, 2.46], [6.54, 4.13, 4.56], [8.78, 10.54, 5.89], [9.53, 5.8, 9.82], [4.61, 10.02, 3.15], [6.98, 8.51, 4.26], [0.78, 7.54, 5.07], [4.65, 1.96, 7.45], [2.16, 2.43, 8.64], [3.49, 9.91, 0.75], [2.26, 5.15, 3.39], [0.42, 9.31, 7.37], [4.55, 3.84, 9.76], [1.8, 5.11, 9.55], [9.26, 1.22, 1.57]]}}, "density": {"method": "The volume that VASP's r²SCAN+rVV10 gave after the learned potential's quench.", "known_error": "It was 4% from the measured density (root mean square) in 45 oxide glasses and dense films.", "g_per_cm3": 2.92}, "thermal_conductivity": {"method": "Calculated by the harmonic theory of Allen and Feldman, in r²SCAN+rVV10 without spin, by our plane-wave PAW DFT code. That relaxed the cell's atoms again at its volume, to 0.003 eV/Å, and found its force constants by perturbation theory, at 500 eV and Γ. They were interpolated to 4×4×4 wavevectors, with the long-ranged forces of the Born charges. A mode's diffusivity sums its couplings to the others by the heat flux, and we gave that sum's delta function a Gaussian's standard deviation of 1.5 meV, which is four spacings of the lower half of the modes. The modes have Bose–Einstein statistics, and the structure is frozen at every temperature. Anharmonicity, the long free paths of sound waves, any electrons' heat and a film's interfaces are left out.", "known_error": "It usually reads low, and it failed its check on films. For about 55 bulk oxide glasses at room temperature, it gave a median 0.8 of the measured value, and 0.65 to 1.1 for eight in ten. About a quarter of those were measured as diffusivities, which we multiplied by our own heat capacities. For 19 oxide and nitride films the median was 0.8 too, but that range was 0.5 to 1.6, and it predicted the changes between one laboratory's films no better than assuming none. In–Zn and In–Ga–Zn oxides read 0.45 to 0.75, and no oxide of Hf or Zr could be checked. Other temperatures are nearly unchecked, and the cold values can be much lower still, as Si₃N₄'s was at 100 K.", "cautions": ["Some of these results are doubtful; see the notes after them."], "at_300_k_w_per_m_k": 1.2, "along_x_y_and_z_at_300_k_w_per_m_k": [1.21, 1.23, 1.17], "by_temperature_w_per_m_k": {"100 K": 0.491, "150 K": 0.761, "200 K": 0.958, "250 K": 1.1, "300 K": 1.2, "400 K": 1.34, "500 K": 1.42, "600 K": 1.47}, "notes_on_the_results": {"cautions": ["In this cell, halving or doubling the Gaussian changes the value at 100 K by 11%."]}}, "dielectric_response": {"method": "Perturbation theory in r²SCAN+rVV10 by our DFT code, on a shifted 2×2×2 mesh, with the ions' part from the harmonic modes at Γ. One soft mode can dominate that part in a cell.", "known_error": "These weren't themselves checked against measurements. In 356 oxide cells both constants were a median 2% above those of a method in VASP, whose static constant erred by about 25% against measured oxides. That one was 1.6 to 1.8 times too high for five of nine films with much La or Zr, and only 0.4 to 0.6 of the four highest measured constants, those of Nb₂O₅, SrTa₂O₆, LaLuO₃ and a bismuth borate.", "electronic_dielectric_constant": 3.34, "static_dielectric_constant": 9.02, "mean_born_charges_e": {"Mg": 2.05, "N": -2.28, "O": -1.96, "Si": 3.13}}, "run_times": ["r²SCAN+rVV10 relaxation, perturbation theory with a field and Allen–Feldman sums in our DFT code (104 atoms): 424 s on 16 vCPUs (Intel Xeon)."]}